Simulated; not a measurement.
{"material": "P6₃/mmc Ta₃AlC₂(0001) on Pm-3m LuPd(111)", "family": "joints between two conductors", "design": {"substrate": "LuPd", "film": "Ta3AlC2", "fit": 1}, "method": "One abrupt interface between two stoichiometric slabs in vacuum, at 0 K, with the film strained to the substrate. Indices are on the axes of each space group's standard setting. Each crystal was relaxed beforehand in r²SCAN+rVV10 in VASP. The learned potential PET-MAD ranked its faces and endings, and with D3 chose the arrangement, and but for magnetic metals and some other magnets set the film's thinning and inner displacements and each slab's far face, which DFT holds as they are. r²SCAN+rVV10 in our DFT code (PAW, 480 eV, dipole correction) relaxed up to 6 Å on each side of the interface, and the same atoms of each slab alone, for up to three pairs of endings. The values are those of the pair with the highest work of separation less the cost of its two cuts, which is the potential's less what the bare slabs gain in DFT.", "check_against_measurements": {"summary": "The works were compared with published values for 30 pairs. The 6 pairs of solid elements, whose values rest on estimated surface energies, were 0.27 J/m² off (root mean square), but the 24 of a metal on a carbide, nitride or boride, mostly measured as liquid drops and then raised by 28% (the median by which the solid metals' calculated surface energies exceed their liquids' measured surface tensions), were 1.3 J/m² too high on average, and their differences hardly beat predicting none (1.15 against 1.26 J/m²). The work functions of 41 faces, nearly all of elements, were 0.31 eV off, and 0.11 eV too low on average. Works between other compounds, and the distance, are unchecked. About a fifth of the library was added after this comparison: most of its magnets, ordered alloys and semimetals, every crystal of over 24 atoms, and those with Pr, Nd or a noble gas.", "properties": {"work of separation": {"bar": "missed, with an error in a change of 1.18 J/m², against a bar of 0.45 and 1.44 for predicting no change", "least_change_taken_as_resolved": "1.45 J/m²"}, "contact potential": {"bar": "missed, with an error in a change of 0.41 eV, against a bar of 0.30 and 0.82 for predicting no change", "least_change_taken_as_resolved": "0.45 eV"}}}, "known_limit": "Where our DFT code holds a lanthanide's 4f shell in the core, it uses pslibrary's PAW files with an added f projector. That projector was set by agreement with VASP, so a repeat in VASP isn't wholly independent.", "warnings": ["The 4f electrons of Lu are held in the core, as for a trivalent atom, by pslibrary's PAW files with an added f projector that was set by agreement with VASP.", "Nothing tests how far the two crystals would react in time, or whether this interface could be grown. Other faces, endings or oxygen contents can give very different values."], "substrate": {"formula": "LuPd", "space_group": "Pm-3m", "lattice_lengths_A": [3.395, 3.395, 3.395], "face": "(111)", "cells_in_the_ending": 1, "outer_planes_before_relaxing": "Pd, Lu at 1.0 Å, Pd at 2.0 Å, Lu at 2.9 Å", "on_the_relaxed_bare_face": "each element's outermost atom lies at a depth of 0.0 Å for Pd and 0.5 Å for Lu", "bare_work_function_eV": 3.92}, "film": {"formula": "Ta3AlC2", "space_group": "P6_3/mmc", "lattice_lengths_A": [3.081, 3.081, 19.154], "face": "(0001)", "cells_in_the_ending": 1, "outer_planes_before_relaxing": "Ta, C at 1.3 Å, Ta at 2.6 Å", "on_the_relaxed_bare_face": "each element's outermost atom lies at a depth of 0.0 Å for Ta, 1.1 Å for C and 7.1 Å for Al", "note": "The lattice lengths are the unstrained crystal's, and the bare levels the strained film's.", "bare_work_function_eV": 5.06}, "fit": "7 cells of Ta₃AlC₂(0001) on 3 of LuPd(111), with [5-4-10] along [1-21], in 59.9 Å² and 120 atoms; the film is strained by +2.0% and +2.0% in the plane and −1.8% along its normal", "values": {"work_of_separation_J_per_m2": 3.35, "shortest_distance_across_A": 2.64, "contact_potential_eV": 1.14}, "standard_errors": {}, "definitions": {"work_of_separation_J_per_m2": "The energy to part the interface into two relaxed slabs, with the film still strained.", "shortest_distance_across_A": "The shortest distance between an atom of the substrate and one of the film.", "contact_potential_eV": "The film's work function less the substrate's, on the bare faces that join."}, "search": ["the learned potential PET-MAD, with D3's dispersion, relaxed 64 placings of 4 pairs of endings, and has a work of separation of 3.69 J/m² for this one", "LuPd ends, before relaxing and in one cell of its face, in Pd, Lu at 1.0 Å, Pd at 2.0 Å, Lu at 2.9 Å", "Ta₃AlC₂ ends, before relaxing and in one cell of its face, in Ta, C at 1.3 Å, Ta at 2.6 Å"], "other_endings": ["in the same DFT with Ta₃AlC₂ ending in Al, Ta at 2.2 Å, which ranks 0.31 J/m² behind: contact potential +0.31 eV and work of separation 3.09 J/m², with a bare work function of 4.23 eV for Ta₃AlC₂ and Al–Pd nearest across (its joined cell's furthest atom, of Pd, moved 0.96 Å)", "in the same DFT with LuPd ending in Lu, Pd at 1.0 Å, Lu at 2.0 Å, Pd at 2.9 Å, which ranks 0.47 J/m² behind: contact potential +2.28 eV and work of separation 2.88 J/m², with a bare work function of 2.78 eV for LuPd and Ta–Pd nearest across (its joined cell's furthest atom, of Pd, moved 0.84 Å)"], "bonding": "shortest distance across 2.64 Å (Ta–Pd, the film's atom first); contacts within 1.17 times their covalent radii and 0.7 Å of both atoms' shortest: Ta–Pd 11.7 per nm² at 2.64–3.32 Å, Ta–Lu 15.0 per nm² at 3.08–3.76 Å", "structure": {"cell_A": [[0.0, 8.317, 0.0], [-7.203, -4.159, 0.0], [0.0, 0.0, 43.2]], "symbols": "Lu Pd Lu Pd Lu Pd Lu Pd Lu Pd Lu Pd Lu Pd Lu Pd Lu Pd Lu Pd Lu Pd Lu Pd Lu Pd Lu Pd Lu Pd Lu Pd Lu Pd Lu Pd Al Ta C Ta C Ta Al Ta C Ta C Ta Al Ta C Ta C Ta Al Ta C Ta C Ta Al Ta C Ta C Ta Al Ta C Ta C Ta Al Ta C Ta C Ta Al Ta C Ta C Ta Al Ta C Ta C Ta Al Ta C Ta C Ta Al Ta C Ta C Ta Al Ta C Ta C Ta Al Ta C Ta C Ta Al Ta C Ta C Ta", "substrate_atoms": 36, "positions_from_the_learned_potential_A": [[-4.82, -0.0, 7.02], [-4.81, 2.77, 8.05], [-2.41, 1.38, 8.98], [-4.81, -0.0, 9.81], [-4.8, 2.77, 10.94], [-2.4, 1.39, 11.89], [-4.8, -0.0, 12.84], [-4.82, 2.77, 13.9], [-2.41, 1.45, 14.76], [-4.82, -0.01, 15.7], [-5.1, 2.6, 16.91], [-2.41, 1.93, 17.52], [-0.01, -0.0, 7.02], [-0.01, 2.77, 8.05], [-4.81, -2.78, 8.98], [-0.01, -0.0, 9.81], [-0.0, 2.77, 10.94], [-4.8, -2.77, 11.89], [-7.2, 4.16, 12.84], [-7.18, -1.4, 13.9], [-4.73, 5.53, 14.76], [-7.2, 4.15, 15.66], [-6.92, -1.57, 16.91], [-4.35, 5.28, 17.52], [-2.41, 4.16, 7.02], [-2.41, -1.39, 8.05], [-0.01, 5.54, 8.98], [-2.41, 4.16, 9.81], [-2.4, -1.39, 10.94], [-0.0, 5.54, 11.89], [-2.4, 4.16, 12.84], [-2.39, -1.35, 13.89], [-0.06, 5.5, 14.76], [-2.4, 4.16, 15.71], [-2.4, -1.04, 16.91], [-0.45, 5.27, 17.52], [-5.16, 1.79, 36.18], [-4.82, 0.01, 34.01], [-3.45, 1.2, 32.81], [-5.16, 1.79, 31.51], [-4.82, 0.01, 30.22], [-3.45, 1.2, 29.0], [-5.16, 1.79, 26.81], [-3.45, 1.2, 24.62], [-4.82, 0.01, 23.43], [-5.15, 1.76, 22.12], [-3.46, 1.17, 20.79], [-4.82, 0.01, 19.46], [-2.07, 2.38, 36.18], [-1.73, 0.61, 34.01], [-0.36, 1.79, 32.81], [-2.08, 2.38, 31.51], [-1.73, 0.6, 30.22], [-0.36, 1.79, 29.0], [-2.08, 2.38, 26.81], [-0.36, 1.79, 24.62], [-1.74, 0.6, 23.42], [-2.09, 2.38, 22.12], [-0.36, 1.8, 20.88], [-1.7, 0.58, 19.67], [-3.1, -0.59, 36.18], [-2.76, 5.95, 34.01], [-1.39, 7.14, 32.81], [-3.1, -0.59, 31.51], [-2.76, 5.95, 30.22], [-1.39, 7.14, 29.0], [-3.1, -0.59, 26.81], [-1.39, 7.14, 24.62], [-2.75, 5.95, 23.41], [-3.13, -0.58, 22.12], [-1.39, 7.13, 20.88], [-2.74, 5.96, 19.68], [-6.19, -1.18, 36.18], [-5.85, -2.96, 34.01], [-4.48, -1.77, 32.81], [-6.19, -1.18, 31.51], [-5.85, -2.96, 30.22], [-4.48, -1.77, 29.0], [-6.19, -1.18, 26.81], [-4.48, -1.77, 24.62], [-5.84, -2.95, 23.42], [-6.17, -1.16, 22.12], [-4.49, -1.74, 20.79], [-5.88, -2.97, 19.67], [-0.02, 0.0, 36.18], [-6.88, 2.39, 34.01], [-5.5, 3.57, 32.81], [-0.02, 0.01, 31.51], [-6.88, 2.38, 30.22], [-5.5, 3.57, 29.0], [-0.02, 0.01, 26.81], [-5.5, 3.57, 24.62], [-6.87, 2.38, 23.42], [-0.01, 0.01, 22.14], [-5.5, 3.57, 20.87], [-6.86, 2.42, 19.66], [-1.05, 5.35, 36.18], [-0.7, 3.58, 34.01], [-6.53, 0.6, 32.81], [-1.05, 5.36, 31.51], [-0.7, 3.57, 30.22], [-6.53, 0.6, 29.0], [-1.05, 5.35, 26.81], [-6.53, 0.6, 24.62], [-0.7, 3.56, 23.42], [-1.02, 5.34, 22.12], [-6.5, 0.61, 20.79], [-0.7, 3.56, 19.68], [-4.13, 4.76, 36.18], [-3.79, 2.98, 34.01], [-2.42, 4.17, 32.81], [-4.13, 4.76, 31.51], [-3.79, 2.98, 30.22], [-2.42, 4.17, 29.0], [-4.13, 4.76, 26.81], [-2.42, 4.17, 24.62], [-3.8, 2.99, 23.42], [-4.12, 4.78, 22.12], [-2.41, 4.17, 20.84], [-3.8, 2.99, 19.68]], "relaxed_positions_A": [[-4.82, -0.0, 7.02], [-4.81, 2.77, 8.05], [-2.41, 1.38, 8.98], [-4.81, -0.0, 9.81], [-4.8, 2.77, 10.94], [-2.4, 1.39, 11.89], [-4.8, 0.0, 12.87], [-4.84, 2.77, 13.91], [-2.44, 1.47, 14.78], [-4.81, 0.01, 15.78], [-5.1, 2.7, 16.91], [-2.52, 1.82, 17.48], [-0.01, -0.0, 7.02], [-0.01, 2.77, 8.05], [-4.81, -2.78, 8.98], [-0.01, -0.0, 9.81], [-0.0, 2.77, 10.94], [-4.8, -2.77, 11.89], [-7.2, 4.16, 12.86], [-7.16, -1.43, 13.91], [-4.71, 5.54, 14.78], [-7.2, 4.16, 15.64], [-7.0, -1.61, 16.91], [-4.4, 5.44, 17.47], [-2.41, 4.16, 7.02], [-2.41, -1.39, 8.05], [-0.01, 5.54, 8.98], [-2.41, 4.16, 9.81], [-2.4, -1.39, 10.94], [-0.0, 5.54, 11.89], [-2.4, 4.16, 12.86], [-2.37, -1.35, 13.89], [-0.05, 5.47, 14.77], [-2.41, 4.16, 15.76], [-2.33, -1.09, 16.91], [-0.31, 5.23, 17.47], [-5.14, 1.8, 36.23], [-4.8, 0.02, 34.07], [-3.42, 1.21, 32.86], [-5.14, 1.8, 31.57], [-4.8, 0.02, 30.28], [-3.42, 1.21, 29.06], [-5.14, 1.8, 26.86], [-3.42, 1.21, 24.67], [-4.81, 0.01, 23.45], [-5.15, 1.78, 22.14], [-3.45, 1.17, 20.8], [-4.82, 0.0, 19.5], [-2.05, 2.39, 36.23], [-1.71, 0.61, 34.07], [-0.34, 1.8, 32.86], [-2.05, 2.39, 31.57], [-1.71, 0.61, 30.28], [-0.34, 1.8, 29.06], [-2.05, 2.39, 26.86], [-0.34, 1.8, 24.67], [-1.72, 0.61, 23.46], [-2.07, 2.39, 22.15], [-0.35, 1.79, 20.88], [-1.69, 0.59, 19.67], [-3.08, -0.58, 36.23], [-2.74, 5.96, 34.07], [-1.37, 7.15, 32.86], [-3.08, -0.58, 31.57], [-2.74, 5.96, 30.28], [-1.37, 7.15, 29.06], [-3.08, -0.58, 26.86], [-1.37, 7.15, 24.67], [-2.74, 5.96, 23.45], [-3.1, -0.58, 22.13], [-1.38, 7.13, 20.88], [-2.74, 5.93, 19.68], [-6.17, -1.18, 36.23], [-5.82, -2.95, 34.07], [-4.45, -1.76, 32.86], [-6.17, -1.17, 31.57], [-5.82, -2.95, 30.28], [-4.45, -1.76, 29.06], [-6.17, -1.17, 26.86], [-4.45, -1.76, 24.67], [-5.83, -2.95, 23.45], [-6.17, -1.17, 22.12], [-4.47, -1.75, 20.8], [-5.87, -3.0, 19.67], [0.01, 0.01, 36.23], [-6.85, 2.4, 34.07], [-5.48, 3.58, 32.86], [0.01, 0.02, 31.57], [-6.85, 2.39, 30.28], [-5.48, 3.58, 29.06], [0.01, 0.02, 26.86], [-5.48, 3.58, 24.67], [-6.86, 2.38, 23.45], [-0.01, 0.01, 22.19], [-5.49, 3.57, 20.88], [-6.88, 2.41, 19.67], [-1.02, 5.36, 36.23], [-0.68, 3.59, 34.07], [-6.51, 0.61, 32.86], [-1.02, 5.36, 31.57], [-0.68, 3.58, 30.28], [-6.51, 0.61, 29.06], [-1.02, 5.36, 26.86], [-6.51, 0.61, 24.67], [-0.69, 3.57, 23.45], [-1.03, 5.35, 22.14], [-6.5, 0.6, 20.81], [-0.72, 3.55, 19.68], [-4.11, 4.77, 36.23], [-3.77, 2.99, 34.07], [-2.39, 4.18, 32.86], [-4.11, 4.77, 31.57], [-3.77, 2.99, 30.28], [-2.39, 4.18, 29.06], [-4.11, 4.77, 26.86], [-2.39, 4.18, 24.67], [-3.78, 2.98, 23.45], [-4.11, 4.77, 22.15], [-2.4, 4.17, 20.85], [-3.79, 2.99, 19.69]], "largest_force_eV_per_A": 0.044}, "run_times": ["structure search with the learned potential PET-MAD and D3 (120 atoms): 133 s on 16 vCPUs (Intel Xeon).", "r²SCAN+rVV10 relaxation of a slab in our DFT code, 5 runs (36 to 120 atoms): 94 to 1,930 s each on 16 vCPUs (Intel Xeon).", "r²SCAN+rVV10 single point of a slab in our DFT code, 3 runs (120 atoms): 300 to 771 s each on 60 vCPUs (AMD EPYC).", "r²SCAN+rVV10 single point of a slab in our DFT code, 2 runs (36 atoms): 235 to 261 s each on 16 vCPUs (Intel Xeon).", "r²SCAN+rVV10 relaxation of a slab in our DFT code, 2 runs (84 atoms): 117 to 197 s each on 16 vCPUs (Intel Xeon).", "r²SCAN+rVV10 single point of a slab in our DFT code, 2 runs (84 atoms): 180 to 256 s each on 16 vCPUs (Intel Xeon)."]}